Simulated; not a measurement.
{"formula": "B4C", "space_group": "Cm", "property": "a dopant's or impurity's charge states, levels and formation energy", "of": {"defect": "interstitial Ti"}, "series": ["Guests between the atoms in B4C (Cm)", "Ti between the atoms in different crystals"], "results": {"r²SCAN": {"method": {"name": "r²SCAN supercell at one k-point, searched from several starting structures in PBEsol, corrected for its size, and set against HSE06's band edges, with the energies of the states that are stable or nearly so from a larger supercell of 315 atoms", "program": "VASP 6.6.1 for the supercells and the alignment of the band edges, and our DFT code for the host's permittivities, gap in HSE06 and competing phases, with our own scripts for the search, the relaxations and the size correction", "known_error": "As it's run here, against 10 measured levels of interstitials (all in Si or Ge), this method was 0.08 eV off on average, or 7% of the gap (18% at worst), where guessing mid-gap is 27% off. Any that it didn't find in the gap (2) count as at its edge. That passed our mark. The tests of the method as it's run here weren't blind: the calculation, and our rules for which values count, were refined after results on those cases had been seen, though nothing was fitted to them. Formation energies were checked only for 8 interstitial 3d metals in Si, and were 0.43 eV (16%) from measured ones on average, and mostly too low.", "formation_energies": "They are VASP's, all lowered by 0.12 eV, which is our DFT code's difference from it on single points at a charge of +1, each with its own elements. That is because VASP's PAW files here are lighter. At a charge of −2 the shifted energy still lies about 0.12 eV above our DFT code's."}, "values": {"host_band_gap_in_HSE06_eV": 3.8, "stable_charges": [4, 3, 2, 1, 0, -1, -2], "transition_levels": [{"charges": "+4/+3", "above_valence_band_eV": 0.25, "below_conduction_band_eV": 3.55}, {"charges": "+3/+2", "above_valence_band_eV": 0.34, "below_conduction_band_eV": 3.45}, {"charges": "+2/+1", "above_valence_band_eV": 1.42, "below_conduction_band_eV": 2.38}, {"charges": "+1/0", "above_valence_band_eV": 2.09, "below_conduction_band_eV": 1.71}, {"charges": "0/-1", "above_valence_band_eV": 2.59, "below_conduction_band_eV": 1.21}, {"charges": "-1/-2", "above_valence_band_eV": 3.43, "below_conduction_band_eV": 0.37}], "formation_energy_with_fermi_level_at_valence_band_top_eV": {"+4": 3.84, "+3": 4.09, "+2": 4.43, "+1": 5.86, "0": 7.95, "-1": 10.53, "-2": 13.96, "-3": 17.96, "-4": 21.95}, "formation_energy_with_fermi_level_in_mid_gap_eV": 7.75, "growth_for_these_energies": {"favours_the_defect": "most", "chemical_potentials_from_elements_at_0_K_eV": {"Ti": -3.05}, "in_equilibrium_with": ["elemental C", "solid TiB₂ from the Materials Project"]}, "unpaired_electrons": {"+4": 0, "+3": 1, "+2": 0, "+1": 1, "0": null, "-1": 1, "-2": 0}, "capture_of_a_carrier": {"charge_before": 0, "captures": "hole", "zero_phonon_line_eV": 2.09, "relaxation_energy_eV": 0.75, "mean_phonon_energy_meV": 56, "huang_rhys_factor": null, "classical_barrier_to_nonradiative_capture_eV": 0.61, "emission_peak_if_radiative_eV": 1.34, "emission_width_at_300_K_eV": 0.54}}, "bader_charges": {"method": "Bader's partition of r²SCAN's density in our DFT code, on VASP's structures and spins, in units of e. They are usually much smaller than formal charges.", "by_the_cell's_charge": {"+4": {"guest": 1.72, "nearest_neighbours": [{"element": "B", "count": 8, "mean_charge": 0.14, "in_the_perfect_crystal": 0.55}, {"element": "C", "count": 2, "mean_charge": -2.29, "in_the_perfect_crystal": -2.64}]}, "+3": {"guest": 1.53, "nearest_neighbours": [{"element": "B", "count": 9, "mean_charge": 0.3, "in_the_perfect_crystal": 0.6}, {"element": "C", "count": 2, "mean_charge": -2.54, "in_the_perfect_crystal": -2.64}]}, "+2": {"guest": 1.62, "nearest_neighbours": [{"element": "B", "count": 6, "mean_charge": -0.01, "in_the_perfect_crystal": 0.43}, {"element": "C", "count": 2, "mean_charge": -2.46, "in_the_perfect_crystal": -2.35}]}, "+1": {"guest": 1.48, "nearest_neighbours": [{"element": "B", "count": 6, "mean_charge": -0.1, "in_the_perfect_crystal": 0.31}, {"element": "C", "count": 2, "mean_charge": -2.52, "in_the_perfect_crystal": -2.35}]}, "0": {"guest": 1.43, "nearest_neighbours": [{"element": "B", "count": 8, "mean_charge": 0.28, "in_the_perfect_crystal": 0.64}, {"element": "C", "count": 3, "mean_charge": -2.49, "in_the_perfect_crystal": -2.45}]}, "−1": {"guest": 1.34, "nearest_neighbours": [{"element": "B", "count": 9, "mean_charge": 0.36, "in_the_perfect_crystal": 0.67}, {"element": "C", "count": 3, "mean_charge": -2.49, "in_the_perfect_crystal": -2.45}]}, "−2": {"guest": 1.37, "nearest_neighbours": [{"element": "B", "count": 7, "mean_charge": 0.27, "in_the_perfect_crystal": 0.73}, {"element": "C", "count": 3, "mean_charge": -2.56, "in_the_perfect_crystal": -2.45}]}}}, "second_code": {"method": "Our DFT code repeated the stable states in r²SCAN as single points on VASP's structures and spins, with its own PAW files and its own energies of the elements. It then searched each for a lower electronic state, with the spin free and the atoms held. The structures, the band edges, any change in a larger supercell and any hydrogen-like estimate are taken from the first calculation, so those aren't checked.", "levels_above_valence_band": {"(+4/+3)": {"VASP_eV": 0.25, "dft_eV": 0.29, "difference_as_percent_of_the_gap": 1.1}, "(+3/+2)": {"VASP_eV": 0.34, "dft_eV": 0.41, "difference_as_percent_of_the_gap": 1.6}, "(+2/+1)": {"VASP_eV": 1.42, "dft_eV": 1.42, "difference_as_percent_of_the_gap": 0.0}, "(+1/0)": {"VASP_eV": 2.09, "dft_eV": 2.04, "difference_as_percent_of_the_gap": -1.2}, "(0/−1)": {"VASP_eV": 2.59, "dft_eV": 2.56, "difference_as_percent_of_the_gap": -0.7}, "(−1/−2)": {"VASP_eV": 3.43, "dft_eV": 3.38, "difference_as_percent_of_the_gap": -1.2}}, "formation_energy_from_the_elements_in_mid_gap": {"VASP_eV": 4.83, "dft_eV": 4.71, "difference_as_percent": -2.5}, "search_by_charge": {"+4": "It found no state more than 0.05 eV lower.", "+3": "It found no state more than 0.05 eV lower.", "+2": "It found no state more than 0.05 eV lower.", "+1": "It found no state more than 0.05 eV lower.", "0": "It found no state more than 0.05 eV lower.", "−1": "It found no state more than 0.05 eV lower.", "−2": "It found no state more than 0.05 eV lower."}}, "g0w0": {"method": "Our DFT code ran G₀W₀ from r²SCAN, without spin–orbit coupling, on the host's own cell, with a k-mesh of 4×4×4, and on the defect's closed shells, with the supercell's 120 sites and one k-point. A closed shell's quasiparticle gives the level with the atoms held, and our own code corrects that for the cell's size, taking its charge as a point. VASP's energy of the relaxation that follows is added where an electron leaves, and subtracted where one arrives. A level that takes several electrons at once is the mean of its steps. These levels weren't converged in the cell's size or checked against measurements, and a d or f level can depend strongly on the functional from which G₀W₀ starts.", "host's_gap_eV": 4.06, "levels": {"(+4/+3)": {"r²SCAN's_level_as_percent_of_HSE06's_gap": 7, "G₀W₀'s_level_above_its_valence_band_eV": 0.14, "as_percent_of_its_gap": 3, "steps": [{"from_charge": 4, "to_charge": 3, "G₀W₀'s_level_with_the_atoms_held_eV": 0.37, "r²SCAN's_relaxation_energy_eV": 0.13, "change_in_a_larger_supercell_eV": -0.1}]}, "(+3/+2)": {"r²SCAN's_level_as_percent_of_HSE06's_gap": 9, "G₀W₀'s_level_above_its_valence_band_eV": 0.29, "as_percent_of_its_gap": 7, "steps": [{"from_charge": 2, "to_charge": 3, "G₀W₀'s_level_with_the_atoms_held_eV": -0.39, "r²SCAN's_relaxation_energy_eV": 0.7, "change_in_a_larger_supercell_eV": -0.02}]}, "(+2/+1)": {"r²SCAN's_level_as_percent_of_HSE06's_gap": 37, "G₀W₀'s_level_above_its_valence_band_eV": 1.42, "as_percent_of_its_gap": 35, "steps": [{"from_charge": 2, "to_charge": 1, "G₀W₀'s_level_with_the_atoms_held_eV": 1.58, "r²SCAN's_relaxation_energy_eV": 0.19, "change_in_a_larger_supercell_eV": 0.02}]}, "(+1/0)": {"r²SCAN's_level_as_percent_of_HSE06's_gap": 55, "G₀W₀'s_level_above_its_valence_band_eV": 2.13, "as_percent_of_its_gap": 53, "steps": [{"from_charge": 0, "to_charge": 1, "G₀W₀'s_level_with_the_atoms_held_eV": 1.41, "r²SCAN's_relaxation_energy_eV": 0.75, "change_in_a_larger_supercell_eV": -0.02}]}, "(0/−1)": {"r²SCAN's_level_as_percent_of_HSE06's_gap": 68, "G₀W₀'s_level_above_its_valence_band_eV": 2.65, "as_percent_of_its_gap": 65, "steps": [{"from_charge": 0, "to_charge": -1, "G₀W₀'s_level_with_the_atoms_held_eV": 2.77, "r²SCAN's_relaxation_energy_eV": 0.14, "change_in_a_larger_supercell_eV": 0.02}]}, "(−1/−2)": {"r²SCAN's_level_as_percent_of_HSE06's_gap": 90, "G₀W₀'s_level_above_its_valence_band_eV": 3.53, "as_percent_of_its_gap": 87, "steps": [{"from_charge": -2, "to_charge": -1, "G₀W₀'s_level_with_the_atoms_held_eV": 2.93, "r²SCAN's_relaxation_energy_eV": 0.55, "change_in_a_larger_supercell_eV": 0.05}]}}}}, "HSE06": {"method": {"name": "HSE06 supercell at one k-point, with the atoms relaxed from where r²SCAN left them after a search in PBEsol, and corrected for its size, with r²SCAN's changes of energy in a larger supercell of 315 atoms", "program": "Our DFT code, after the semilocal runs in VASP 6.6.1, with our own scripts for the search, the relaxations and the size correction", "known_error": "As it's run here, against 9 measured levels of interstitials (all in Si or Ge), this method was 0.13 eV off on average, or 12% of the gap (28% at worst), where guessing mid-gap is 26% off. Any that it didn't find in the gap (2) count as at its edge. That missed our pass mark, since it lacked over a fifth of the levels. It gave no value for 1 more. The tests of the method as it's run here weren't blind: the calculation, and our rules for which values count, were refined after results on those cases had been seen, though nothing was fitted to them."}, "values": {"host_band_gap_eV": 3.81, "stable_charges": [4, 3, 2, 1, 0, -1, -2], "transition_levels": [{"charges": "+4/+3", "above_valence_band_eV": 0.07, "below_conduction_band_eV": 3.74}, {"charges": "+3/+2", "above_valence_band_eV": 0.48, "below_conduction_band_eV": 3.32}, {"charges": "+2/+1", "above_valence_band_eV": 1.29, "below_conduction_band_eV": 2.52}, {"charges": "+1/0", "above_valence_band_eV": 1.94, "below_conduction_band_eV": 1.87}, {"charges": "0/-1", "above_valence_band_eV": 2.53, "below_conduction_band_eV": 1.27}, {"charges": "-1/-2", "above_valence_band_eV": 3.34, "below_conduction_band_eV": 0.46}], "capture_of_a_carrier": {"charge_before": 0, "captures": "hole", "zero_phonon_line_eV": 1.94, "relaxation_energy_eV": 0.73, "mean_phonon_energy_meV": 61, "huang_rhys_factor": null, "classical_barrier_to_nonradiative_capture_eV": 0.51, "emission_peak_if_radiative_eV": 1.22, "emission_width_at_300_K_eV": 0.54}}}, "DD-RSH-CAM": {"method": {"name": "DD-RSH-CAM supercell at one k-point, with the atoms relaxed from where r²SCAN left them after a search in PBEsol, and corrected for its size, with r²SCAN's changes of energy in a larger supercell of 315 atoms", "program": "Our DFT code, after the semilocal runs in VASP 6.6.1, with our own scripts for the search, the relaxations and the size correction", "known_error": "As it's run here, against 9 measured levels of interstitials (all in Si or Ge), this method was 0.23 eV off on average, or 20% of the gap (54% at worst), and mostly too high, where guessing mid-gap is 26% off. Any that it didn't find in the gap (2) count as at its edge. That missed our pass mark, since it lacked over a fifth of the levels. It gave no value for 1 more. The tests of the method as it's run here weren't blind: the calculation, and our rules for which values count, were refined after results on those cases had been seen, though nothing was fitted to them."}, "values": {"host_band_gap_eV": 4.02, "stable_charges": [4, 3, 2, 1, 0, -1, -2], "transition_levels": [{"charges": "+4/+3", "above_valence_band_eV": 0.13, "below_conduction_band_eV": 3.89}, {"charges": "+3/+2", "above_valence_band_eV": 0.66, "below_conduction_band_eV": 3.35}, {"charges": "+2/+1", "above_valence_band_eV": 1.38, "below_conduction_band_eV": 2.64}, {"charges": "+1/0", "above_valence_band_eV": 2.06, "below_conduction_band_eV": 1.96}, {"charges": "0/-1", "above_valence_band_eV": 2.64, "below_conduction_band_eV": 1.37}, {"charges": "-1/-2", "above_valence_band_eV": 3.47, "below_conduction_band_eV": 0.55}], "capture_of_a_carrier": {"charge_before": 0, "captures": "hole", "zero_phonon_line_eV": 2.06, "relaxation_energy_eV": 0.71, "mean_phonon_energy_meV": 62, "huang_rhys_factor": null, "classical_barrier_to_nonradiative_capture_eV": 0.64, "emission_peak_if_radiative_eV": 1.35, "emission_width_at_300_K_eV": 0.54}}}}, "agreement": "The functionals r²SCAN, HSE06 and DD-RSH-CAM agree that this defect can turn positive (a donor level) or negative (an acceptor level), and that it is stable at a charge of +4, +3, +2, +1, 0, −1 and −2. A level counts here however deep it is, and needn't dope the crystal. Of the levels that can be compared, (+3/+2) differs most: r²SCAN, HSE06 and DD-RSH-CAM put it 9%, 13% and 16% of the way up their gaps, and differ by 7% of the gap. These results aren't independent: the hybrids start from r²SCAN's structures and spins, or from each other's, and try no other charge, and r²SCAN takes HSE06's band edges.", "formation_energy_from_the_elements_in_mid_gap": {"about": "The guest comes from its element at 0 K, and any atom that it replaces returns to its own, so no compound limits their chemical potentials. The Fermi level is in the middle of HSE06's gap, and each method has its own lowest charge there. The elements have r²SCAN's structures and magnetic orders in each method, but for weak moments and moves worth under 0.05 eV, and any change that r²SCAN found in a larger supercell is added in each. Unless it's noted otherwise, the r²SCAN and rev-vdW-DF2 values are VASP's, shifted by our DFT code's difference from it on single points in r²SCAN. The HSE06 value comes from the same code and supercells as its levels, with no dispersion forces. The rev-vdW-DF2 value comes from single points in VASP on r²SCAN's structures and spins, at each charge within 0.5 eV of the lowest in r²SCAN. HSE06's and rev-vdW-DF2's formation energies haven't been checked against measurements. The charge in mid-gap is +1 in r²SCAN, +1 in HSE06, 0 in rev-vdW-DF2. HSE06's value rests on elemental Ti, and a hybrid is poorly suited to a metal with partly filled d bands.", "r²SCAN": {"program": "VASP, shifted towards our DFT code", "charge": 1, "energy_eV": 4.71}, "HSE06": {"program": "our DFT code", "charge": 1, "energy_eV": 4.59, "by_charge_with_fermi_level_at_valence_band_top_eV": {"+4": 0.85, "+3": 0.92, "+2": 1.4, "+1": 2.69, "0": 4.63, "−1": 7.17, "−2": 10.51}}, "rev-vdW-DF2": {"program": "VASP, shifted towards our DFT code", "charge": 0, "energy_eV": 4.51}, "agreement": {"on_the_sign": "they agree", "spread_eV": 0.2, "spread_as_percent_of_the_mean_size": 4}}, "explaining_quantities": {"about": "These are for the first supercell, and the charges that came out stable, except those whose energy is only an estimate. Each functional relaxes from the last one's structure, and stops once it's predicted to gain under 8 meV more (16 in r²SCAN, after its first step), so distances may be a few hundredths of an Å off its own minimum, or still the last one's. One k-point can split bonds that should be equal, by as much as 6% for a soft centre in a narrow gap, and so a splitting of that size doesn't show a real distortion. A guest's move off its site may be false too. Orbitals are Kohn–Sham ones at the supercell's one k-point, which misses the band edges, and count from that functional's own valence-band top with no correction for the cell's charge, so they aren't transition levels. The nearest atoms needn't all be bonded.", "host_band_edges_on_r²SCAN's_structure_with_the_mean_potentials_aligned": {"r²SCAN": {"valence_band_top_eV": 0.0, "conduction_band_bottom_eV": 3.24}, "HSE06": {"valence_band_top_eV": -0.43, "conduction_band_bottom_eV": 3.37}}, "host_static_permittivity_in_r²SCAN_principal_values": [7.3, 8.0, 8.2], "r²SCAN": {"moments_and_shares": "within VASP's atomic spheres", "by_charge": {"+4": {"nearest_atoms_Å": {"C": [1.92, 2.07], "B": [2.11, 2.11, 2.13, 2.13, 2.16, 2.17, 2.17, 2.27]}, "largest_move_of_a_host_atom_Å": 1.0, "the_cell's_moment_μB": 0, "highest_filled_orbital": {"eV": -0.51, "percent_on_the_guest": 0}, "lowest_empty_orbital": {"eV": 1.44, "percent_on_the_guest": 69}}, "+3": {"nearest_atoms_Å": {"B": [2.07, 2.07, 2.09, 2.09, 2.15, 2.15, 2.19, 2.19, 2.44, 2.58], "C": [2.12, 2.14]}, "largest_move_of_a_host_atom_Å": 0.34, "the_cell's_moment_μB": 1, "moment_on_the_guest_μB": 0.65, "highest_filled_orbital": {"eV": 0.88, "percent_on_the_guest": 64}, "lowest_empty_orbital": {"eV": 1.41, "percent_on_the_guest": 60}}, "+2": {"nearest_atoms_Å": {"B": [2.01, 2.07, 2.14, 2.2, 2.31, 2.38, 2.47], "C": [2.04, 2.04]}, "largest_move_of_a_host_atom_Å": 0.52, "the_cell's_moment_μB": 0, "highest_filled_orbital": {"eV": 0.41, "percent_on_the_guest": 31}, "lowest_empty_orbital": {"eV": 1.71, "percent_on_the_guest": 61}}, "+1": {"nearest_atoms_Å": {"B": [1.99, 2.0, 2.2, 2.22, 2.39, 2.42, 2.46], "C": [2.0, 2.08]}, "largest_move_of_a_host_atom_Å": 0.56, "the_cell's_moment_μB": 1, "moment_on_the_guest_μB": 0.54, "highest_filled_orbital": {"eV": 1.58, "percent_on_the_guest": 55}, "lowest_empty_orbital": {"eV": 2.41, "percent_on_the_guest": 44}}, "0": {"is_settled": false, "nearest_atoms_Å": {"B": [1.94, 2.12, 2.12, 2.16, 2.21, 2.24, 2.31, 2.32, 2.36], "C": [2.1, 2.19, 2.29]}, "largest_move_of_a_host_atom_Å": 0.78, "the_cell's_moment_μB": 0, "highest_filled_orbital": {"eV": 1.23, "percent_on_the_guest": 43}, "lowest_empty_orbital": {"eV": 2.0, "percent_on_the_guest": 57}}, "-1": {"nearest_atoms_Å": {"B": [1.95, 2.12, 2.12, 2.16, 2.18, 2.24, 2.28, 2.3, 2.35], "C": [2.1, 2.17, 2.3]}, "largest_move_of_a_host_atom_Å": 0.8, "the_cell's_moment_μB": 1, "moment_on_the_guest_μB": 0.52, "highest_filled_orbital": {"eV": 1.91, "percent_on_the_guest": 55}, "lowest_empty_orbital": {"eV": 2.6, "percent_on_the_guest": 40}}, "-2": {"nearest_atoms_Å": {"B": [2.01, 2.05, 2.05, 2.06, 2.2, 2.41, 2.43, 2.47], "C": [2.1, 2.15, 2.25]}, "largest_move_of_a_host_atom_Å": 0.97, "the_cell's_moment_μB": 0, "highest_filled_orbital": {"eV": 1.83, "percent_on_the_guest": 38}, "lowest_empty_orbital": {"eV": 2.85, "percent_on_the_guest": 40}}}}, "HSE06": {"moments_and_shares": "Hirshfeld's and Voronoi's, in our DFT code", "by_charge": {"+4": {"nearest_atoms_Å": {"C": [1.9, 2.04], "B": [2.11, 2.11, 2.13, 2.13, 2.16, 2.16, 2.17, 2.27]}, "largest_move_of_a_host_atom_Å": 1.01, "the_cell's_moment_μB": 0, "highest_filled_orbital": {"eV": -0.59, "percent_on_the_guest": 0}, "lowest_empty_orbital": {"eV": 2.15, "percent_on_the_guest": 49}}, "+3": {"nearest_atoms_Å": {"B": [2.07, 2.07, 2.09, 2.09, 2.15, 2.15, 2.19, 2.19, 2.43], "C": [2.11, 2.12]}, "largest_move_of_a_host_atom_Å": 0.33, "the_cell's_moment_μB": 1, "moment_on_the_guest_μB": 0.62, "highest_filled_orbital": {"eV": 0.53, "percent_on_the_guest": 48}, "lowest_empty_orbital": {"eV": 2.13, "percent_on_the_guest": 40}}, "+2": {"nearest_atoms_Å": {"B": [2.01, 2.06, 2.15, 2.21, 2.31, 2.38, 2.44, 2.49], "C": [2.02, 2.03]}, "largest_move_of_a_host_atom_Å": 0.5, "the_cell's_moment_μB": 0, "highest_filled_orbital": {"eV": 0.37, "percent_on_the_guest": 20}, "lowest_empty_orbital": {"eV": 2.43, "percent_on_the_guest": 39}}, "+1": {"nearest_atoms_Å": {"C": [1.99, 2.07], "B": [1.99, 2.0, 2.2, 2.22, 2.38, 2.41, 2.45, 2.48]}, "largest_move_of_a_host_atom_Å": 0.54, "the_cell's_moment_μB": 1, "moment_on_the_guest_μB": 0.54, "highest_filled_orbital": {"eV": 1.47, "percent_on_the_guest": 42}, "lowest_empty_orbital": {"eV": 3.16, "percent_on_the_guest": 21}}, "0": {"nearest_atoms_Å": {"B": [1.94, 2.11, 2.12, 2.15, 2.21, 2.24, 2.3, 2.33, 2.35], "C": [2.09, 2.18, 2.28]}, "largest_move_of_a_host_atom_Å": 0.76, "the_cell's_moment_μB": 0, "highest_filled_orbital": {"eV": 1.2, "percent_on_the_guest": 30}, "lowest_empty_orbital": {"eV": 2.7, "percent_on_the_guest": 33}}, "-1": {"nearest_atoms_Å": {"B": [1.95, 2.1, 2.12, 2.15, 2.18, 2.23, 2.27, 2.31, 2.34], "C": [2.1, 2.16, 2.28]}, "largest_move_of_a_host_atom_Å": 0.79, "the_cell's_moment_μB": 1, "moment_on_the_guest_μB": 0.5, "highest_filled_orbital": {"eV": 1.9, "percent_on_the_guest": 38}, "lowest_empty_orbital": {"eV": 3.26, "percent_on_the_guest": 19}}, "-2": {"nearest_atoms_Å": {"B": [2.01, 2.04, 2.05, 2.07, 2.19, 2.4, 2.42, 2.46], "C": [2.09, 2.13, 2.24]}, "largest_move_of_a_host_atom_Å": 0.97, "the_cell's_moment_μB": 0, "highest_filled_orbital": {"eV": 1.85, "percent_on_the_guest": 22}, "lowest_empty_orbital": {"eV": 3.55, "percent_on_the_guest": 20}}}}, "DD-RSH-CAM": {"moments_and_shares": "Hirshfeld's and Voronoi's, in our DFT code", "by_charge": {"+4": {"nearest_atoms_Å": {"C": [1.9, 2.04], "B": [2.11, 2.11, 2.13, 2.13, 2.15, 2.16, 2.17, 2.27]}, "largest_move_of_a_host_atom_Å": 1.01, "the_cell's_moment_μB": 0, "highest_filled_orbital": {"eV": -0.61, "percent_on_the_guest": 0}, "lowest_empty_orbital": {"eV": 2.48, "percent_on_the_guest": 45}}, "+3": {"nearest_atoms_Å": {"B": [2.07, 2.07, 2.09, 2.09, 2.15, 2.15, 2.19, 2.19, 2.43, 2.59], "C": [2.11, 2.12]}, "largest_move_of_a_host_atom_Å": 0.33, "the_cell's_moment_μB": 1, "moment_on_the_guest_μB": 0.64, "highest_filled_orbital": {"eV": 0.32, "percent_on_the_guest": 46}, "lowest_empty_orbital": {"eV": 2.44, "percent_on_the_guest": 37}}, "+2": {"nearest_atoms_Å": {"B": [2.01, 2.06, 2.14, 2.21, 2.31, 2.37, 2.44, 2.48], "C": [2.02, 2.02]}, "largest_move_of_a_host_atom_Å": 0.5, "the_cell's_moment_μB": 0, "highest_filled_orbital": {"eV": 0.35, "percent_on_the_guest": 20}, "lowest_empty_orbital": {"eV": 2.75, "percent_on_the_guest": 36}}, "+1": {"nearest_atoms_Å": {"C": [1.99, 2.06], "B": [2.0, 2.01, 2.19, 2.22, 2.38, 2.41, 2.45, 2.47]}, "largest_move_of_a_host_atom_Å": 0.54, "the_cell's_moment_μB": 1, "moment_on_the_guest_μB": 0.57, "highest_filled_orbital": {"eV": 1.3, "percent_on_the_guest": 42}, "lowest_empty_orbital": {"eV": 3.44, "percent_on_the_guest": 18}}, "0": {"nearest_atoms_Å": {"B": [1.94, 2.11, 2.11, 2.15, 2.21, 2.24, 2.3, 2.33, 2.35], "C": [2.09, 2.18, 2.28]}, "largest_move_of_a_host_atom_Å": 0.76, "the_cell's_moment_μB": 0, "highest_filled_orbital": {"eV": 1.16, "percent_on_the_guest": 29}, "lowest_empty_orbital": {"eV": 2.98, "percent_on_the_guest": 30}}, "-1": {"nearest_atoms_Å": {"B": [1.96, 2.11, 2.12, 2.15, 2.18, 2.23, 2.27, 2.31, 2.34], "C": [2.1, 2.16, 2.28]}, "largest_move_of_a_host_atom_Å": 0.8, "the_cell's_moment_μB": 1, "moment_on_the_guest_μB": 0.52, "highest_filled_orbital": {"eV": 1.79, "percent_on_the_guest": 37}, "lowest_empty_orbital": {"eV": 3.51, "percent_on_the_guest": 17}}, "-2": {"nearest_atoms_Å": {"B": [2.02, 2.05, 2.05, 2.07, 2.19, 2.39, 2.41, 2.46], "C": [2.09, 2.13, 2.24]}, "largest_move_of_a_host_atom_Å": 0.97, "the_cell's_moment_μB": 0, "highest_filled_orbital": {"eV": 1.81, "percent_on_the_guest": 21}, "lowest_empty_orbital": {"eV": 3.78, "percent_on_the_guest": 18}}}}}, "structure": {"host": {"relaxed_in": "r²SCAN", "relaxed_by": "our DFT code", "cell": {"a": 8.752, "b": 5.594, "c": 5.045, "beta": 118.81}, "sites": [["B", "2a", 0, 0, 0], ["B", "2a", 0.1853, 0, 0.6569], ["B", "2a", 0.3835, 0, 0.6313], ["B", "2a", 0.694, 0, 0.8085], ["B", "4b", 0.0249, 0.1624, 0.324], ["B", "4b", 0.1327, 0.2567, 0.1186], ["B", "4b", 0.251, 0.2543, 0.5142], ["B", "4b", 0.3567, 0.1609, 0.3041], ["C", "2a", 0.1965, 0, 0.9944], ["C", "2a", 0.5729, 0, 0.9234], ["C", "2a", 0.8176, 0, 0.701]], "starting_structure": "a calculated one from the Alexandria database"}, "defect_in_r²SCAN": {"supercell_vectors_Å": [[-4.862, 0.0, 8.841], [-8.752, -5.594, 0.0], [8.752, -5.594, 0.0]], "the_16_nearest_atoms_from_the_guest_by_charge_Å": {"+4": [["C", 1.72, 0.0, 0.86], ["C", -1.0, 0.0, 1.81], ["B", -1.59, -0.93, -1.02], ["B", -1.59, 0.93, -1.03], ["B", 1.59, -1.42, 0.0], ["B", 1.59, 1.42, 0.0], ["B", -0.04, 1.97, -0.9], ["B", -0.04, -1.97, -0.9], ["B", -2.11, 0.0, 0.53], ["B", 0.64, 0.0, 2.18], ["B", 1.43, 1.37, -1.79], ["B", 1.43, -1.38, -1.79], ["B", 0.55, 2.82, 0.62], ["B", 0.55, -2.83, 0.61], ["C", 1.34, 0.0, -2.62], ["B", -1.08, -1.38, 2.63]], "+3": [["B", 1.79, 1.03, 0.19], ["B", 1.79, -1.03, 0.19], ["B", 0.23, -2.08, 0.05], ["B", 0.23, 2.08, 0.06], ["C", -1.1, 0.0, 1.81], ["C", -1.34, 0.01, -1.67], ["B", -1.36, -1.45, -0.82], ["B", -1.36, 1.45, -0.82], ["B", -1.28, -1.45, 1.03], ["B", -1.28, 1.45, 1.03], ["B", -0.05, 0.02, -2.44], ["B", 2.26, 0.0, -1.26], ["B", 2.26, 0.0, 1.67], ["C", 1.37, 0.0, -2.53], ["B", -0.22, 0.0, 3.16], ["C", -0.46, -2.87, -1.31]], "+2": [["B", -1.0, -0.81, 1.54], ["C", 1.97, 0.14, -0.48], ["C", -1.96, 0.16, -0.53], ["B", -1.0, 1.05, 1.48], ["B", 1.04, 0.15, -1.86], ["B", -1.2, 0.17, -1.84], ["B", 0.5, -1.76, 1.41], ["B", 1.98, -1.24, 0.42], ["B", 0.48, 2.01, 1.35], ["B", 1.96, 1.52, 0.41], ["B", 0.0, -1.25, -2.29], ["B", -2.4, -1.24, 0.38], ["B", 0.0, 1.55, -2.29], ["B", 1.01, -2.65, -0.11], ["B", -2.45, 1.55, 0.39], ["C", 0.13, -2.61, -1.43]], "+1": [["B", -0.9, -0.95, 1.49], ["B", -0.9, 1.0, 1.48], ["C", -1.9, 0.02, -0.63], ["C", 2.0, 0.02, -0.55], ["B", 1.07, 0.02, -1.92], ["B", -1.1, 0.02, -1.93], ["B", 0.56, -1.89, 1.36], ["B", 0.56, 1.93, 1.35], ["B", 2.02, -1.36, 0.36], ["B", 2.02, 1.4, 0.35], ["B", -2.3, -1.35, 0.31], ["B", -2.31, 1.39, 0.31], ["B", 0.07, -1.38, -2.37], ["B", 0.07, 1.43, -2.37], ["B", 1.07, -2.77, -0.17], ["B", 1.07, 2.81, -0.17]], "0, not settled": [["B", -0.85, 0.24, 1.72], ["C", -1.41, -1.53, -0.24], ["B", -1.13, 1.68, -0.62], ["B", -0.81, -1.08, -1.64], ["B", 0.68, 1.17, 1.68], ["C", 2.02, -0.81, -0.27], ["B", 1.14, -0.87, -1.69], ["B", 0.24, 0.6, -2.15], ["C", 0.26, 1.93, -1.2], ["B", 2.14, 0.59, 0.64], ["B", -0.79, -1.68, 1.39], ["B", 1.22, 2.02, 0.1], ["B", -2.23, 0.74, 0.63], ["B", 2.08, -2.19, 0.6], ["B", -3.02, -0.86, 0.03], ["B", 0.63, -2.7, 1.54]], "-1": [["B", -0.87, 0.24, 1.73], ["C", -1.43, -1.52, -0.26], ["B", -1.17, 1.66, -0.59], ["B", -0.84, -1.03, -1.65], ["B", 0.64, 1.19, 1.68], ["C", 2.0, -0.79, -0.28], ["B", 1.1, -0.85, -1.68], ["B", 0.19, 0.62, -2.14], ["B", 2.11, 0.6, 0.64], ["C", 0.21, 1.95, -1.2], ["B", -0.82, -1.63, 1.4], ["B", 1.16, 2.04, 0.11], ["B", -2.26, 0.76, 0.63], ["B", 2.04, -2.17, 0.6], ["B", 0.59, -2.66, 1.54], ["B", -3.05, -0.83, 0.02]], "-2": [["B", -0.44, 0.81, 1.79], ["B", 1.12, 1.67, 0.37], ["B", -1.45, -0.7, 1.27], ["B", 1.73, -1.0, -0.5], ["C", 1.12, -1.58, 0.81], ["C", -2.0, -0.71, -0.29], ["B", 0.94, 0.11, -1.98], ["C", -0.29, 2.09, 0.79], ["B", -0.58, 1.18, -2.02], ["B", -2.07, 0.67, -1.08], ["B", -1.16, 2.11, -0.54], ["B", -0.29, -2.13, 1.5], ["B", 1.22, 0.29, 2.35], ["B", 2.41, 0.65, -1.02], ["B", 0.95, -1.72, -1.97], ["B", -2.02, -2.13, -1.05]]}}}, "notes": {"on all the methods": ["Charges from +4 to −4 were calculated, in a supercell of 120 atoms whose images lie 10.1 Å apart. There, at one mean-value k-point, away from Γ, VASP relaxed 217 defect structures with PBEsol, and then, with r²SCAN, the best at each charge that the defect held. A relaxation stops, often at its first step in the second functional, once it is predicted to gain under 4 meV more in the first or 8 meV in the second (16 after its first step), and that gain is counted. One that runs out of steps may have up to 50 meV left. The size correction (after Kumagai and Oba) uses a static permittivity of 7.3 to 8.2 by axis. Of the structures in PBEsol, 108 began from random places, at charges of +4, +3, +2, +1, 0, −1, −2, −3 and −4. Where PBEsol left other forms near the best there, the lowest few were relaxed in r²SCAN too. Last, four in PBEsol began from the best structure of a nearby charge. That stage, with its finds carried to nearby charges, lowered the first supercell's own state by 0.27 eV at −1, 0.11 eV at −2, 0.12 eV at −3 and 0.10 eV at −4. Since the first supercell's size can decide between close structures, two more of them, at charges of +3 and 0, were relaxed in r²SCAN in a larger one too. So were three that came of relaxing a winner's structure at a nearby charge in the first supercell, at charges of +2, +1 and −2. For the charge +3 such a structure lies 0.13 eV (3% of HSE06's gap) below the earlier choice there, and about level with it in the first supercell. It takes that one's place in both cells. For the charge 0 such a structure lies 0.21 eV (6% of HSE06's gap) below the earlier choice there, and 0.03 eV above it in the first supercell. It takes that one's place in both cells. A structure that was replaced didn't go on to the hybrids, in which it could be the lower.", "Only its likeliest places and some random ones were calculated, so a lower one may have been missed.", "A guest that takes a host atom's site, and leaves that atom between the others, can count as this defect too, but the search often misses such forms. The values aren't compared with those of the two as separate defects, which may cost less.", "Only the nearest neighbours are listed, so longer bonds may be left out.", "Every value leaves out spin–orbit coupling, which in r²SCAN hardly changes the host's gap.", "The host was relaxed with its symmetry kept. On a coarser k-mesh that both codes took, VASP's gap with the supercell's PAW files differs from our DFT code's in HSE06 by −0.003 eV (−0.1%), and in DD-RSH-CAM by −0.001 eV (+0.0%).", "DD-RSH-CAM's share of exact exchange comes from the electronic permittivity in r²SCAN, and wasn't made self-consistent. Fitted to the screening in the random-phase approximation on r²SCAN's bands, its inverse range is 1.51 Å⁻¹.", "The search can still miss a lower structure. In 91 settled defects of a random sample, twelve further random starting structures at each charge that they held lowered the least energy at some Fermi level by over 0.1 eV in 11, in r²SCAN's first supercell. The median of those falls was 0.4 eV (17% of the gap), and the largest 1.9 eV. Counting unstable charges too, 27 of 424 states fell by over 0.1 eV. This record's values include no such further random structures.", "At a charge of −1, −2, −3 and −4, the stage with random starts replaced the search's earlier state, for a gain of under 0.5 eV. That earlier state didn't go on to any larger supercell or hybrid, where it could be the lower. ", "To scale any error here, 0.1 eV is 2.6% of this crystal's gap in HSE06. The tests and other runs of ours that the methods' notes cite mostly used earlier builds of the programs."], "on r²SCAN": ["Aligned by the mean electrostatic potential, HSE06's valence-band top lies 0.43 eV below r²SCAN's, and its conduction-band bottom 0.13 eV above r²SCAN's, whose gap is 3.24 eV with the supercell's settings. Unless it is said below, a deep level stays put while those edges move, so its depth changes by that edge's shift.", "With r²SCAN, VASP also relaxed the states that are stable or nearly so in a larger supercell, of 315 atoms whose images lie 13.3 Å apart, and corrected them likewise. That changed their energies by +0.02 eV at +4, −0.08 eV at +3, −0.11 eV at +2, −0.08 eV at +1, −0.10 eV at 0, −0.09 eV at −1, −0.04 eV at −2 and +0.01 eV at −3. The results include those changes, while the structures and the relaxation that follows a capture are the first cell's. Any other charge takes the change of the nearest one that was repeated, or of that one's earlier structure where the larger cell chose another. Counting from the valence-band top, and with the structures that the larger cell chose, the first cell alone gave (+4/+3) at 0.35 eV; (+3/+2) at 0.37 eV; (+2/+1) at 1.40 eV; (+1/0) at 2.11 eV; (0/−1) at 2.57 eV; (−1/−2) at 3.38 eV.", "At a charge of +4, it has 2 C at 1.92 to 2.07 Å and 8 B at 2.11 to 2.27 Å, and one B atom has moved 1.0 Å away from it. At a charge of +3, with one unpaired electron and 73% of the atoms' spin on one Ti, it has 9 B at 2.07 to 2.44 Å and 2 C at 2.12 to 2.14 Å. At a charge of +2, it has 6 B at 2.01 to 2.38 Å and 2 C at 2.04 Å. At a charge of +1, with one unpaired electron and 61% of the atoms' spin on one Ti, it has 6 B at 1.99 to 2.42 Å and 2 C at 2.00 to 2.08 Å. At a charge of 0, it has 8 B at 1.94 to 2.32 Å and 3 C at 2.10 to 2.29 Å, and one C atom has moved 0.8 Å off its site.", "At a charge of −4 it or the atoms near it can rearrange, but the best such structure that was found misses being stable by 0.39 eV where it comes nearest: it has 5 B at 1.95 to 2.24 Å and 3 C at 2.17 to 2.33 Å, and one C atom has moved 1.0 Å away from it.", "From its element at 0 K, whatever else that would form, it costs 3.05 eV less.", "At a charge of 0 the defect can capture a hole from the valence-band top, which frees 2.09 eV. The atoms then move, by 7.6 amu^½ Å in mass-weighted distance, and give 0.75 eV to phonons, so the emission peaks at 1.34 eV. Of that relaxation, 0.09 eV is the correction for the cell's size, mostly for the ions' polarisation beyond it. The motion and its forces are only those within the cell. By the forces that set off that motion, the phonons' mean energy is 56 meV. That makes the band 0.48 eV wide at half its height in the cold, and 0.54 eV at 300 K. The two states' parabolas cross 0.61 eV up, which is the classical barrier to capture without light. Any error in HSE06's gap passes into these energies. Stiff modes rule the phonons' mean energy, and far softer ones the atoms' motion, so that Huang–Rhys factor can't be trusted. This isn't the light of a transition within Ti's own d or f shells, which wasn't calculated. In our tests of an earlier version of this method in GaN, emission peaks were 0.15 to 0.9 eV too low, or 4 to 26% of its gap.", "Where Ti has a partly filled d or f shell, its levels are less sure, since r²SCAN misplaces such a shell. The spin isn't settled, since in the first supercell, with two unpaired electrons the charge of 0 lies only about 0.08 eV higher than with none. That near the valence-band top, and at so high a charge, (+4/+3) may not lie in the gap at all, given the error of the correction for the cell's size.", "The size correction reaches 4.5 eV in the first supercell, so the energy at a charge of +4, +3 and −4 is less sure. The level (+4/+3) lies inside r²SCAN's own valence band, and would leave the gap if it moved with that edge to HSE06's. The level (+3/+2) lies inside r²SCAN's own valence band, and would leave the gap if it moved with that edge to HSE06's. The charge +3 is stable by only 0.05 eV, which is within this method's error, so it may not be stable at all. Its structure at a charge of −1 and −2 isn't described here, and may differ by bonds that are broken or made. HSE06 often makes so wide a gap too narrow, by a few tenths of an eV or, in the widest, by over 2 eV, so levels may lie further from one edge or both than is given, and one just inside the true gap may be missed. The edges' error also passes into the formation energies of charged states, and of those with a shallow or localised carrier.", "The chemical potentials rest on energies at 0 K in r²SCAN, by our DFT code, of the elements, the host and any competing phases, each relaxed within its symmetry and searched for lower magnetic states in small cells. Those phases were picked from lists of known and predicted crystals by earlier calculations and learned potentials' estimates, so one may have been missed. Unmeasured cells that seem to be only the host with a little of the guest weren't counted."], "on HSE06": ["Our DFT code then relaxed the perfect cell and 13 of the defect's structures in HSE06, on the same lattice. The perfect cell's atoms hardly moved. The valence-band top and the gap of 3.81 eV are HSE06's by our DFT code for the crystal's own cell, whose atoms were relaxed likewise, but on a k-mesh and with its symmetry kept. That widened the gap by 0.01 eV.", "At each structure's end our DFT code searched for a lower electronic state, with the net spin free. The atoms were held in that search, so it can miss a state that is lower only once they have moved. For the states that count it found none more than 0.03 eV lower.", "With r²SCAN, VASP also relaxed the states that are stable or nearly so in a larger supercell, of 315 atoms whose images lie 13.3 Å apart, and corrected them likewise. That changed their energies by +0.02 eV at +4, −0.08 eV at +3, −0.11 eV at +2, −0.08 eV at +1, −0.10 eV at 0, −0.09 eV at −1, −0.04 eV at −2 and +0.01 eV at −3. HSE06 wasn't run in that cell, and its energies at those charges are given the same changes. Any other charge takes the change of the nearest one that was repeated, or of that one's earlier structure where the larger cell chose another.", "As the Fermi level rises through the gap, the defect's charge goes from +4 to +3, then +2, then +1, then 0, then −1, then −2. (+4/+3) lies 0.07 eV above the valence-band top and 3.74 eV below the conduction-band bottom. (+3/+2) lies 0.48 eV above the valence-band top and 3.32 eV below the conduction-band bottom. (+2/+1) lies 1.29 eV above the valence-band top and 2.52 eV below the conduction-band bottom. (+1/0) lies 1.94 eV above the valence-band top and 1.87 eV below the conduction-band bottom. (0/−1) lies 2.53 eV above the valence-band top and 1.27 eV below the conduction-band bottom. (−1/−2) lies 3.34 eV above the valence-band top and 0.46 eV below the conduction-band bottom.", "Counting from the valence-band top, the study from r²SCAN's energies, in HSE06's gap of 3.80 eV on r²SCAN's structure, has (+4/+3) at 0.25 eV; (+3/+2) at 0.34 eV; (+2/+1) at 1.42 eV; (+1/0) at 2.09 eV; (0/−1) at 2.59 eV; (−1/−2) at 3.43 eV.", "At a charge of +4, it has 2 C at 1.90 to 2.04 Å and 8 B at 2.11 to 2.27 Å, and one B atom has moved 1.0 Å away from it. At a charge of +3, with one unpaired electron and 63% of the atoms' spin on one Ti, it has 9 B at 2.07 to 2.43 Å and 2 C at 2.12 Å. At a charge of +2, it has 7 B at 2.01 to 2.44 Å and 2 C at 2.02 Å. At a charge of +1, with one unpaired electron and 54% of the atoms' spin on one Ti, it has 6 B at 1.99 to 2.41 Å and 2 C at 1.99 to 2.07 Å. At a charge of 0, it has 9 B at 1.94 to 2.35 Å and 3 C at 2.09 to 2.28 Å, and one C atom has moved 0.8 Å off its site.", "At a charge of −4 it can rearrange, but the best such structure that was found misses being stable by 0.26 eV where it comes nearest: it has 6 B at 1.96 to 2.37 Å and 3 C at 2.16 to 2.32 Å, and one C atom has moved 1.0 Å away from it.", "The defect's own relaxation in HSE06 gained 0.02 eV at +4, 0.01 eV at +3, 0.02 eV at +2, 0.01 eV at +1, 0.02 eV at 0, 0.01 eV at −1, 0.02 eV at −2, 0.02 eV at −3 and 0.02 eV at −4.", "At a charge of 0 the defect can capture a hole from the valence-band top, which frees 1.94 eV. The atoms then move, by 7.7 amu^½ Å in mass-weighted distance, and give 0.73 eV to phonons, so the emission peaks at 1.22 eV. Of that relaxation, 0.10 eV is the correction for the cell's size, mostly for the ions' polarisation beyond it. The motion and its forces are only those within the cell. By the forces that set off that motion, the phonons' mean energy is 61 meV. That makes the band 0.49 eV wide at half its height in the cold, and 0.54 eV at 300 K. The two states' parabolas cross 0.51 eV up, which is the classical barrier to capture without light. Any error in HSE06's gap passes into these energies. Stiff modes rule the phonons' mean energy, and far softer ones the atoms' motion, so that Huang–Rhys factor can't be trusted. This isn't the light of a transition within Ti's own d or f shells, which wasn't calculated. This hybrid's light, as it's calculated here, wasn't checked against measurement.", "Where Ti has a partly filled d or f shell, its levels are less sure, since its starting structures and spins come from semilocal functionals, and a hybrid too can misplace such a shell. That near the valence-band top, and at so high a charge, (+4/+3) may not lie in the gap at all, given the error of the correction for the cell's size.", "HSE06 often makes so wide a gap too narrow, by a few tenths of an eV or, in the widest, by over 2 eV, so levels may lie further from one edge or both than is given, and one just inside the true gap may be missed."], "on DD-RSH-CAM": ["Our DFT code then relaxed the perfect cell and 13 of the defect's structures in DD-RSH-CAM, on the same lattice. The perfect cell's atoms hardly moved. The valence-band top and the gap of 4.02 eV are DD-RSH-CAM's by our DFT code for the crystal's own cell, whose atoms were relaxed likewise, but on a k-mesh and with its symmetry kept. That narrowed the gap by 0.01 eV. DD-RSH-CAM's share of exact exchange falls from 100% at short range to 15% at long range, which is the inverse of the crystal's electronic permittivity, and is half way between at 0.3 Å.", "At each structure's end our DFT code searched for a lower electronic state, with the net spin free. The atoms were held in that search, so it can miss a state that is lower only once they have moved. For the states that count it found none more than 0.03 eV lower.", "With r²SCAN, VASP also relaxed the states that are stable or nearly so in a larger supercell, of 315 atoms whose images lie 13.3 Å apart, and corrected them likewise. That changed their energies by +0.02 eV at +4, −0.08 eV at +3, −0.11 eV at +2, −0.08 eV at +1, −0.10 eV at 0, −0.09 eV at −1, −0.04 eV at −2 and +0.01 eV at −3. DD-RSH-CAM wasn't run in that cell, and its energies at those charges are given the same changes. Any other charge takes the change of the nearest one that was repeated, or of that one's earlier structure where the larger cell chose another.", "As the Fermi level rises through the gap, the defect's charge goes from +4 to +3, then +2, then +1, then 0, then −1, then −2. (+4/+3) lies 0.13 eV above the valence-band top and 3.89 eV below the conduction-band bottom. (+3/+2) lies 0.66 eV above the valence-band top and 3.35 eV below the conduction-band bottom. (+2/+1) lies 1.38 eV above the valence-band top and 2.64 eV below the conduction-band bottom. (+1/0) lies 2.06 eV above the valence-band top and 1.96 eV below the conduction-band bottom. (0/−1) lies 2.64 eV above the valence-band top and 1.37 eV below the conduction-band bottom. (−1/−2) lies 3.47 eV above the valence-band top and 0.55 eV below the conduction-band bottom.", "Counting from the valence-band top, the study from r²SCAN's energies, in HSE06's gap of 3.8 eV, has (+4/+3) at 0.25 eV; (+3/+2) at 0.34 eV; (+2/+1) at 1.42 eV; (+1/0) at 2.09 eV; (0/−1) at 2.59 eV; (−1/−2) at 3.43 eV. That puts (+4/+3) 3.55 eV, (+3/+2) 3.45 eV, (+2/+1) 2.37 eV, (+1/0) 1.71 eV, (0/−1) 1.21 eV and (−1/−2) 0.37 eV below HSE06's conduction-band bottom.", "At a charge of +4, it has 2 C at 1.90 to 2.04 Å and 8 B at 2.11 to 2.27 Å, and one B atom has moved 1.0 Å away from it. At a charge of +3, with one unpaired electron and 65% of the atoms' spin on one Ti, it has 9 B at 2.07 to 2.43 Å and 2 C at 2.12 Å. At a charge of +2, it has 7 B at 2.01 to 2.44 Å and 2 C at 2.02 Å. At a charge of +1, with one unpaired electron and 57% of the atoms' spin on one Ti, it has 2 C at 1.99 to 2.06 Å and 6 B at 2.00 to 2.41 Å. At a charge of 0, it has 9 B at 1.94 to 2.35 Å and 3 C at 2.09 to 2.28 Å, and one C atom has moved 0.8 Å off its site.", "At a charge of −4 it can rearrange, but the best such structure that was found misses being stable by 0.02 eV where it comes nearest: it has 6 B at 1.96 to 2.37 Å and 3 C at 2.16 to 2.31 Å, and one C atom has moved 1.0 Å away from it.", "The defect's own relaxation in DD-RSH-CAM gained 0.02 eV at +4, 0.01 eV at +3, 0.02 eV at +2, 0.01 eV at +1, 0.02 eV at 0, 0.01 eV at −1, 0.02 eV at −2, 0.03 eV at −3 and 0.02 eV at −4.", "At a charge of 0 the defect can capture a hole from the valence-band top, which frees 2.06 eV. The atoms then move, by 7.7 amu^½ Å in mass-weighted distance, and give 0.71 eV to phonons, so the emission peaks at 1.35 eV. Of that relaxation, 0.10 eV is the correction for the cell's size, mostly for the ions' polarisation beyond it. The motion and its forces are only those within the cell. By the forces that set off that motion, the phonons' mean energy is 62 meV. That makes the band 0.49 eV wide at half its height in the cold, and 0.54 eV at 300 K. The two states' parabolas cross 0.64 eV up, which is the classical barrier to capture without light. Any error in DD-RSH-CAM's gap passes into these energies. Stiff modes rule the phonons' mean energy, and far softer ones the atoms' motion, so that Huang–Rhys factor can't be trusted. This isn't the light of a transition within Ti's own d or f shells, which wasn't calculated. This hybrid's light, as it's calculated here, wasn't checked against measurement.", "Where Ti has a partly filled d or f shell, its levels are less sure, since its starting structures and spins come from semilocal functionals, and a hybrid too can misplace such a shell. That near the valence-band top, and at so high a charge, (+4/+3) may not lie in the gap at all, given the error of the correction for the cell's size."]}, "run_times": ["HSE06 single point, with a search for lower states, in our DFT code, 2 runs (120 to 121 atoms): 161 to 403 s each on 8 vCPUs (AMD EPYC, Intel Xeon).", "HSE06 relaxation, with a search for lower states, in our DFT code, 15 runs (120 to 121 atoms): 82 to 1,652 s each on 8 vCPUs (AMD EPYC, Intel Xeon).", "HSE06 band edges of the host in our DFT code (15 atoms): 17 s on 16 vCPUs (AMD EPYC).", "HSE06 relaxation of the host's own cell in our DFT code (15 atoms): 28 s on 8 vCPUs (AMD EPYC).", "HSE06 band edges of the host in our DFT code (15 atoms): 174 s on 8 vCPUs (Intel Xeon).", "DD-RSH-CAM single point, with a search for lower states, in our DFT code, 2 runs (120 to 121 atoms): 174 to 437 s each on 8 vCPUs (AMD EPYC, Intel Xeon).", "DD-RSH-CAM relaxation, with a search for lower states, in our DFT code, 15 runs (120 to 121 atoms): 95 to 1,564 s each on 8 vCPUs (AMD EPYC, Intel Xeon).", "DD-RSH-CAM band edges of the host in our DFT code (15 atoms): 22 s on 16 vCPUs (AMD EPYC).", "DD-RSH-CAM relaxation of the host's own cell in our DFT code (15 atoms): 44 s on 8 vCPUs (AMD EPYC).", "DD-RSH-CAM band edges of the host in our DFT code (15 atoms): 63 s on 8 vCPUs (AMD EPYC).", "HSE06 single point of a reference in our DFT code (2 atoms): 27 s on 8 vCPUs (AMD EPYC).", "r²SCAN single point, with a search for lower states, in our DFT code, 8 runs (120 to 121 atoms): 34 to 146 s each on 8 vCPUs (AMD EPYC, Intel Xeon).", "r²SCAN single point of a reference in our DFT code (2 atoms): 8 s on 8 vCPUs (AMD EPYC).", "G₀W₀ of the host in our DFT code (15 atoms): 17 s on 16 vCPUs (AMD EPYC).", "G₀W₀ of a doped supercell in our DFT code, 4 runs (121 atoms): 35 to 80 s each on 16 vCPUs (AMD EPYC, Intel Xeon)."]}